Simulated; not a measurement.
{"material": "HfO2 with Ca on 3.12% of the cation sites and W on 3.12% of the cation sites, stress-free", "wanted": "its permittivity, stiffness and piezoelectric constants", "series": ["Fluorite oxides with 1 Ca on cation sites and 1 W on cation sites, in a cell of 32 formula units, stress-free: the host changes", "HfO2 with 1 X on cation sites and 1 W on cation sites, in a cell of 32 formula units, stress-free: the element X changes", "HfO2 with n Ca on cation sites and n W on cation sites, in a cell of 32 formula units, stress-free: the number n changes"], "method": "Plane-wave PAW DFT in our DFT code, at 0 K, in a neutral periodic cell of 32 formula units, Hf30CaWO64, with a smooth cutoff centred at 570 eV (510 in HSE06). Structures were searched with the learned potential PET-MAD, and relaxed on the forces of r²SCAN+rVV10. The cations are in one fixed quasi-random arrangement. The search for the tetragonal phase leans against forms in which Hf and Zr lose their eighth bond, so such a form can lie lower. The cell's edges are relaxed and its angles held, but for the monoclinic one. Values in r²SCAN, PBEsol, LDA and HSE06 are each relaxed again in that functional, on its own lattice. Gaps are between the last filled and the first empty level on four k-points that include Γ, after a search for lower electronic states. Optical permittivities and Born charges are by perturbation theory, on k-points that our DFT code refines. The ions' harmonic response, the stiffness and the Berry phases are by finite differences on the k-point (¼, ¼, ¼), and in HSE06 on those four points.", "definitions": "Permittivities are relative and at fixed strain, stiffnesses are at fixed field, and piezoelectric constants are the proper ones. All are those of one domain, with no part from moving walls, hopping defects or a change of phase. Axes 1, 2 and 3 are x, y and z, which lie along or near each cell's a, b and c. In the polar phase a is the long axis, and c points along the polarisation as counted from the fluorite structure. The tetragonal phase has a cell like the fluorite's, and its fourfold axis is that of its largest shift, which is usually a. d33f is along c, with the plane across it clamped. A mean is a third of the trace. The effective polar frequency is that at which one vibration with all the Born charges' strength would give the ions' part of the permittivity. The shifts are means along axis 3, for a field or a strain along it, and linearity is tested only there. Coordinations are Hoppe's effective ones.", "known_errors": ["Mean errors of r²SCAN+rVV10 against measurements at room temperature, with marks that were set beforehand: monoclinic and polar fluorites' static permittivity, 17% on 4 values (mark 25%); bulk yttria-stabilised zirconia's static permittivity, 21% on 4 values (mark 20%) and 44% on 1 change with doping, which misses; doped tetragonal and cubic films' static permittivity, 41% on 6 values (mark 25%), which misses; yttria-stabilised zirconia's optical permittivity, 9% on 1 value (mark 10%).", "For HfO2 and its alloys alone, the sizes were off by these amounts: static permittivity −31 to +145% (8 values).", "For ZrO2 and its alloys alone, the sizes were off by these amounts: static permittivity −11 to +27% (6 values); optical permittivity +9% (1 value).", "Laboratories differ by up to about half on these permittivities. Stiffnesses, piezoelectric constants, strained films and uncompensated vacancies weren't checked against measurements.", "Against denser k-meshes, in one or two doped cells, the semilocal permittivities, stiffnesses and e33 moved by 0.2% at most, and the shears' e by under 2%, but the one k-point splits tetragonal HfO2's two equal principal values by up to 6%.", "In 16 polar cells VASP, along our DFT code's patterns of shifts, differed on average by 2.9% in the ions' part of ε33, 3.7% in e33 and 0.6% in C33.", "In 3 doped hafnias, the standard deviation between two or three quasi-random arrangements was 0 to 2% in the monoclinic phase's mean static permittivity, 1 to 5% in the polar one's, 18 to 39% in the tetragonal one's and 7 to 43% in e33.", "In 5 doped zirconias, the standard deviation between two or three quasi-random arrangements was 0 to 1% in the monoclinic phase's mean static permittivity, 1 to 10% in the polar one's, 2 to 7% in the tetragonal one's and 3 to 32% in e33."], "doubts": ["Some of these results are doubtful; see the notes after them."], "phases": {"polar orthorhombic (Pca2₁)": {"mean_static_permittivity": {"r²SCAN+rVV10": 21.7, "r²SCAN": 22.6, "PBEsol": 23.1, "LDA": 21.7, "HSE06": 21.8}, "static_permittivity_11_22_33": {"r²SCAN+rVV10": [19.4, 23.4, 22.3], "r²SCAN": [19.9, 24.5, 23.3], "PBEsol": [20.7, 25.4, 23.3], "LDA": [19.6, 23.9, 21.6], "HSE06": [19.0, 23.5, 22.9]}, "mean_optical_permittivity": {"r²SCAN+rVV10": 4.78, "r²SCAN": 4.75, "PBEsol": 5.2, "LDA": 5.23, "HSE06": 4.44}, "e33_C_per_m2": {"r²SCAN+rVV10": -1.43, "r²SCAN": -1.37, "PBEsol": -1.36, "LDA": -1.46, "HSE06": -1.41}, "e31_C_per_m2": {"r²SCAN+rVV10": -1.88, "r²SCAN": -2.29, "PBEsol": -1.84, "LDA": -1.45, "HSE06": -2.42}, "e32_C_per_m2": {"r²SCAN+rVV10": -1.5, "r²SCAN": -1.56, "PBEsol": -1.44, "LDA": -1.36, "HSE06": -1.54}, "e15_C_per_m2": {"r²SCAN+rVV10": -0.26, "r²SCAN": -0.35, "PBEsol": -0.26, "LDA": -0.17, "HSE06": -0.39}, "e24_C_per_m2": {"r²SCAN+rVV10": 0.64, "r²SCAN": 0.63, "PBEsol": 0.68, "LDA": 0.71, "HSE06": 0.53}, "d33_pm_per_V": {"r²SCAN+rVV10": -2.1, "r²SCAN": -1.6, "PBEsol": -1.9, "LDA": -2.5, "HSE06": -1.7}, "d31_pm_per_V": {"r²SCAN+rVV10": -3.7, "r²SCAN": -5.6, "PBEsol": -3.8, "LDA": -2.1, "HSE06": -6.4}, "d32_pm_per_V": {"r²SCAN+rVV10": -1.7, "r²SCAN": -1.6, "PBEsol": -1.7, "LDA": -1.7, "HSE06": -1.3}, "d15_pm_per_V": {"r²SCAN+rVV10": -2.8, "r²SCAN": -4.1, "PBEsol": -2.9, "LDA": -1.7, "HSE06": -4.6}, "d24_pm_per_V": {"r²SCAN+rVV10": 6.8, "r²SCAN": 6.8, "PBEsol": 7.8, "LDA": 7.7, "HSE06": 5.6}, "d33f_pm_per_V": {"r²SCAN+rVV10": -3.68, "r²SCAN": -3.5, "PBEsol": -3.64, "LDA": -3.78, "HSE06": -3.58}, "C11_C22_C33_GPa": {"r²SCAN+rVV10": [380, 402, 390], "r²SCAN": [345, 399, 391], "PBEsol": [363, 384, 373], "LDA": [409, 405, 387], "HSE06": [330, 403, 394]}, "C23_C13_C12_GPa": {"r²SCAN+rVV10": [130, 110, 146], "r²SCAN": [127, 98, 131], "PBEsol": [127, 110, 142], "LDA": [137, 129, 164], "HSE06": [126, 90, 125]}, "C44_C55_C66_GPa": {"r²SCAN+rVV10": [95, 94, 135], "r²SCAN": [93, 86, 129], "PBEsol": [87, 87, 127], "LDA": [93, 97, 138], "HSE06": [94, 83, 127]}, "Hill_bulk_and_shear_moduli_GPa": {"r²SCAN+rVV10": [216, 115], "r²SCAN": [204, 111], "PBEsol": [208, 108], "LDA": [228, 115], "HSE06": [199, 111]}, "gap_eV": {"r²SCAN+rVV10": 2.78, "r²SCAN": 2.81, "PBEsol": 2.43, "LDA": 2.39, "HSE06": 4.01}, "lattice_constants_A": {"r²SCAN+rVV10": [5.236, 5.022, 5.051], "r²SCAN": [5.254, 5.035, 5.067], "PBEsol": [5.233, 5.022, 5.049], "LDA": [5.185, 4.982, 5.004], "HSE06": [5.255, 5.039, 5.069]}, "what_explains_them_in_r²SCAN+rVV10": {"volume_per_cation_site_A3": 33.21, "density_g_per_cm3": 10.318, "by_element": {"Ca": {"coordination": 6.8, "bond_A": 2.291, "bader_charge_e": 1.58, "mean_born_charge_e": 2.58, "shift_against_O_pm_per_MV_per_cm": 0.73, "shift_against_O_pm_per_percent_of_strain": -1.58}, "Hf": {"coordination": 6.7, "bond_A": 2.129, "bader_charge_e": 2.73, "mean_born_charge_e": 5.22, "shift_against_O_pm_per_MV_per_cm": 0.71, "shift_against_O_pm_per_percent_of_strain": -1.03}, "W": {"coordination": 6.3, "bond_A": 1.974, "bader_charge_e": 3.14, "mean_born_charge_e": 6.67, "shift_against_O_pm_per_MV_per_cm": 0.61, "shift_against_O_pm_per_percent_of_strain": -1.11}, "O": {"coordination": 3.3, "bond_A": 2.122, "bader_charge_e": -1.35, "mean_born_charge_e": -2.59}}, "largest_shear_stress_that_the_held_shape_leaves_GPa": 0.4, "anions'_mean_polar_shift_A": 0.284, "effective_polar_frequency_per_cm": 306, "ions'_part_of_the_permittivity_33": {"linear": 17.6, "between fields of ±1 MV/cm": 17.6}, "with_the_ions_clamped": {"e33_C_per_m2": 0.62, "C33_GPa": 451}, "ions'_part_of_e33_C_per_m2": {"linear": -2.05, "between strains of ±0.5%": -2.05}}}, "tetragonal (P4₂/nmc)": {"mean_static_permittivity": {"r²SCAN+rVV10": 55.8, "PBEsol": 65.0, "LDA": 43.6}, "static_permittivity's_principal_values": {"r²SCAN+rVV10": [19.3, 52.2, 96.1], "PBEsol": [20.7, 46.3, 127.9], "LDA": [20.5, 44.5, 65.7]}, "mean_optical_permittivity": {"r²SCAN+rVV10": 4.77, "PBEsol": 5.2, "LDA": 5.24}, "Hill_bulk_and_shear_moduli_GPa": {"r²SCAN+rVV10": [200, 57]}, "gap_eV": {"r²SCAN+rVV10": 3.08, "PBEsol": 2.78, "LDA": 2.75}, "lattice_constants_A": {"r²SCAN+rVV10": [5.178, 5.061, 5.062], "PBEsol": [5.169, 5.059, 5.063], "LDA": [5.109, 5.017, 5.022]}, "share_of_Hf_and_Zr_with_eight_bonds_of_those_that_vacancies_allow": {"r²SCAN+rVV10": 0.7, "PBEsol": 0.63, "LDA": 0.7}, "no_value": {"r²SCAN": "It relaxed to a structure nearer to the polar phase. It ended 0.08 Å rms from the pure polar phase, with 0 atoms over 0.7 Å from its sites, and 3% of the way to another variant of it.", "HSE06": "It relaxed to a structure nearer to the polar phase. It ended 0.09 Å rms from the pure polar phase, with 0 atoms over 0.7 Å from its sites, and 6% of the way to the Pbcn phase."}, "what_explains_them_in_r²SCAN+rVV10": {"volume_per_cation_site_A3": 33.17, "density_g_per_cm3": 10.331, "by_element": {"Ca": {"coordination": 7.6, "bond_A": 2.338, "bader_charge_e": 1.59, "mean_born_charge_e": 2.52, "shift_against_O_pm_per_MV_per_cm": 21.9}, "Hf": {"coordination": 6.6, "bond_A": 2.135, "bader_charge_e": 2.74, "mean_born_charge_e": 5.27, "shift_against_O_pm_per_MV_per_cm": 17.45}, "W": {"coordination": 4.4, "bond_A": 1.849, "bader_charge_e": 3.1, "mean_born_charge_e": 6.24, "shift_against_O_pm_per_MV_per_cm": 15.8}, "O": {"coordination": 3.2, "bond_A": 2.122, "bader_charge_e": -1.36, "mean_born_charge_e": -2.61}}, "largest_shear_stress_that_the_held_shape_leaves_GPa": 1.0, "anions'_mean_tetragonal_shift_along_a_b_c_A": [0.27, 0.06, 0.02], "effective_polar_frequency_per_cm": 175, "ions'_part_of_the_permittivity_33": {"linear": 72.9, "between fields of ±1 MV/cm": 408.1}}}, "monoclinic (P2₁/c)": {"mean_static_permittivity": {"r²SCAN+rVV10": 17.9, "r²SCAN": 18.3, "PBEsol": 18.9, "LDA": 18.0, "HSE06": 17.6}, "static_permittivity's_principal_values": {"r²SCAN+rVV10": [14.5, 18.7, 20.4], "r²SCAN": [14.9, 19.1, 20.8], "PBEsol": [15.4, 19.6, 21.6], "LDA": [14.6, 18.7, 20.6], "HSE06": [14.6, 18.2, 20.0]}, "mean_optical_permittivity": {"r²SCAN+rVV10": 4.64, "r²SCAN": 4.6, "PBEsol": 5.02, "LDA": 5.06, "HSE06": 4.3}, "Hill_bulk_and_shear_moduli_GPa": {"r²SCAN+rVV10": [180, 101]}, "gap_eV": {"r²SCAN+rVV10": 2.67, "r²SCAN": 2.64, "PBEsol": 2.3, "LDA": 2.3, "HSE06": 3.77}, "lattice_constants_A": {"r²SCAN+rVV10": [5.255, 5.094, 5.188], "r²SCAN": [5.295, 5.119, 5.185], "PBEsol": [5.269, 5.102, 5.18], "LDA": [5.21, 5.053, 5.144], "HSE06": [5.306, 5.133, 5.176]}, "what_explains_them_in_r²SCAN+rVV10": {"angles_deg": [90.0, 90.0, 99.2], "volume_per_cation_site_A3": 34.27, "density_g_per_cm3": 9.998, "by_element": {"Ca": {"coordination": 6.7, "bond_A": 2.279, "bader_charge_e": 1.57, "mean_born_charge_e": 2.54, "shift_against_O_pm_per_MV_per_cm": 0.41}, "Hf": {"coordination": 6.7, "bond_A": 2.124, "bader_charge_e": 2.72, "mean_born_charge_e": 5.15, "shift_against_O_pm_per_MV_per_cm": 0.51}, "W": {"coordination": 6.3, "bond_A": 1.974, "bader_charge_e": 3.14, "mean_born_charge_e": 6.68, "shift_against_O_pm_per_MV_per_cm": 0.52}, "O": {"coordination": 3.4, "bond_A": 2.121, "bader_charge_e": -1.35, "mean_born_charge_e": -2.56}}, "largest_shear_stress_that_the_held_shape_leaves_GPa": 0.5, "effective_polar_frequency_per_cm": 341, "ions'_part_of_the_permittivity_33": {"linear": 14.0, "between fields of ±1 MV/cm": 14.0}}}}, "changes": {"from": "HfO2, stress-free", "the polar phase's mean static permittivity": {"r²SCAN+rVV10": 0.8, "r²SCAN": 1.0, "PBEsol": 0.8, "LDA": 0.6, "HSE06": 1.0, "methods_agree_on_the_sign": "yes"}, "the polar phase's e33, in C/m²": {"r²SCAN+rVV10": -0.03, "r²SCAN": -0.1, "PBEsol": -0.02, "LDA": 0.01, "HSE06": -0.11, "methods_agree_on_the_sign": "too close to tell"}, "the polar phase's d33 with its plane clamped, in pm/V": {"r²SCAN+rVV10": -0.26, "r²SCAN": -0.4, "PBEsol": -0.22, "LDA": -0.14, "HSE06": -0.47, "methods_agree_on_the_sign": "yes"}, "the tetragonal phase's mean static permittivity": {"r²SCAN+rVV10": -23.8, "PBEsol": -20.4, "LDA": -12.6, "methods_agree_on_the_sign": "yes"}, "the monoclinic phase's mean static permittivity": {"r²SCAN+rVV10": 0.6, "r²SCAN": 0.7, "PBEsol": 0.7, "LDA": 0.5, "HSE06": 0.6, "methods_agree_on_the_sign": "yes"}}, "r²SCAN+rVV10_structure_of_the_polar_phase": {"cell_A": [[10.472, 0.0, 0.0], [0.0, 10.045, 0.0], [0.0, 0.0, 10.102]], "fractional_positions": {"Ca": "0.9873 0.9926 0.9990", "Hf": "0.9820 0.9912 0.5009; 0.0174 0.7605 0.7505; 0.0145 0.7616 0.2489; 0.9854 0.4911 0.0009; 0.9856 0.4907 0.4987; 0.0195 0.2541 0.7466; 0.0176 0.2574 0.2484; 0.7679 0.9882 0.7512; 0.7673 0.9927 0.2506; 0.7383 0.7629 0.0076; 0.7330 0.7602 0.4996; 0.7661 0.4921 0.2484; 0.7310 0.2547 0.0036; 0.7347 0.2566 0.4972; 0.4844 0.9903 0.9994; 0.4829 0.9939 0.4998; 0.5116 0.7600 0.7467; 0.5159 0.7607 0.2496; 0.4827 0.4927 0.0013; 0.4823 0.4951 0.4977; 0.5164 0.2564 0.7522; 0.5141 0.2599 0.2510; 0.2649 0.9887 0.7519; 0.2651 0.9906 0.2485; 0.2329 0.7593 0.9992; 0.2310 0.7590 0.4980; 0.2674 0.4889 0.7498; 0.2651 0.4928 0.2503; 0.2316 0.2586 0.0027; 0.2354 0.2580 0.4985", "W": "0.7685 0.4886 0.7511", "O": "0.8632 0.8409 0.8686; 0.8816 0.8529 0.6239; 0.8672 0.8565 0.3783; 0.8712 0.8449 0.1334; 0.9277 0.5785 0.8067; 0.8102 0.5844 0.5815; 0.9310 0.5916 0.3233; 0.8154 0.5866 0.0652; 0.8560 0.3612 0.8687; 0.8830 0.3585 0.6280; 0.8650 0.3574 0.3755; 0.8833 0.3565 0.1228; 0.9279 0.0921 0.8012; 0.8115 0.0867 0.5644; 0.9334 0.0911 0.3215; 0.8076 0.0947 0.0789; 0.6182 0.8833 0.8749; 0.6318 0.8951 0.6249; 0.6164 0.8940 0.3765; 0.6298 0.8991 0.1259; 0.6888 0.6398 0.8070; 0.5647 0.6623 0.5672; 0.6837 0.6603 0.3199; 0.5692 0.6604 0.0683; 0.6225 0.4017 0.8702; 0.6450 0.3995 0.6320; 0.6155 0.3961 0.3780; 0.6309 0.3950 0.1257; 0.6800 0.1566 0.8239; 0.5649 0.1656 0.5699; 0.6807 0.1620 0.3205; 0.5599 0.1648 0.0670; 0.3694 0.8527 0.8744; 0.3819 0.8550 0.6247; 0.3659 0.8559 0.3750; 0.3859 0.8551 0.1239; 0.4355 0.5906 0.8196; 0.3151 0.5910 0.5701; 0.4331 0.5914 0.3196; 0.3183 0.5907 0.0697; 0.3700 0.3548 0.8748; 0.3889 0.3572 0.6243; 0.3661 0.3571 0.3749; 0.3807 0.3557 0.1258; 0.4347 0.0867 0.8168; 0.3155 0.0893 0.5694; 0.4342 0.0900 0.3201; 0.3162 0.0868 0.0670; 0.1264 0.8867 0.8683; 0.1308 0.8946 0.6236; 0.1151 0.8964 0.3759; 0.1409 0.8836 0.1316; 0.1783 0.6509 0.8208; 0.0630 0.6604 0.5684; 0.1813 0.6594 0.3211; 0.0617 0.6616 0.0654; 0.1141 0.3912 0.8750; 0.1362 0.3947 0.6239; 0.1164 0.3950 0.3753; 0.1323 0.4060 0.1252; 0.1844 0.1590 0.8196; 0.0654 0.1633 0.5660; 0.1858 0.1610 0.3205; 0.0729 0.1737 0.0770"}}, "notes_on_the_results": {"doubts": ["In every method the tetragonal cell has distorted with the cell's own period, and only 63 to 70% of the Hf and Zr that could have eight bonds keep them. That can halve its permittivity.", "The tetragonal phase's ions don't respond linearly to fields of ±1 MV/cm in r²SCAN+rVV10, so its linear values may hold only for much smaller ones."]}, "run_times": ["one phase's search with PET-MAD, and its r²SCAN+rVV10 relaxations in our DFT code, 6 runs (96 atoms): 173 to 965 s each on 8 vCPUs (AMD EPYC, Intel Xeon).", "r²SCAN+rVV10 relaxations and responses to fields and strains, for 3 phases, in our DFT code (96 atoms): 5,770 s on 16 vCPUs (Intel Xeon 6975P-C).", "the phases relaxed again in r²SCAN, in our DFT code, with steps from PET-MAD (96 atoms): 597 s on 8 vCPUs (Intel Xeon).", "r²SCAN relaxations and responses to fields and strains, for 2 phases, in our DFT code (96 atoms): 2,290 s on 16 vCPUs (Intel Xeon 6975P-C).", "the phases relaxed again in PBEsol, in our DFT code, with steps from PET-MAD (96 atoms): 131 s on 8 vCPUs (AMD EPYC).", "PBEsol relaxations and responses to fields and strains, for 3 phases, in our DFT code (96 atoms): 3,226 s on 16 vCPUs (Intel Xeon).", "the phases relaxed again in LDA, in our DFT code, with steps from PET-MAD (96 atoms): 503 s on 8 vCPUs (Intel Xeon).", "LDA relaxations and responses to fields and strains, for 3 phases, in our DFT code (96 atoms): 1,746 s on 16 vCPUs (Intel Xeon 6975P-C).", "HSE06 relaxations and responses to fields and strains, for 3 phases, in our DFT code (96 atoms): 504 s on one H100."]}